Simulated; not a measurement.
{"formula": "LaZn3Si", "space_group": "I4mm", "property": "relaxed structure and formation energy", "method": {"name": "r²SCAN", "program": "dft", "known_error": "On alloys and other crystals with few anions or none in our tests, it missed measured formation enthalpies by 0.05 eV per atom and volumes by 1.5% on average. Its competing phases and elements may have used any of our builds. Put on one zero, their energies agreed within 0.13 meV per atom in nine of ten, but about one magnetic run in fifty ended in another state."}, "notes": ["A learned potential took the relaxation's first steps, and DFT finished it. No distortion of lower symmetry was looked for, except any that an order of spins or orbitals brings, so the crystal may be unstable against one.", "The hull is built from a list of measured and predicted phases of these elements, in the same method. Most of those were relaxed by a learned potential and then loosely by DFT, which in a few left the potential's cell as it was.", "The states at the Fermi level are averaged over about 0.1 eV.", "A label such as Zn1 counts that element's sites, in the structure's order.", "The formation energy is relative to double hcp La, hcp Zn and diamond Si.", "Our list of phases has no other structure of this formula, so none was compared."], "values": {"formation_energy_eV_per_atom": -0.505, "energy_above_hull_meV_per_atom": 0, "cohesive_energy_eV_per_atom": 3.11, "band_gap_eV": 0.0, "states_at_fermi_level_per_eV_per_atom": 0.27, "unenhanced_sommerfeld_coefficient_mJ_per_K2_per_mol_of_atoms": 0.63, "density_g_per_cm3": 6.44, "volume_Å3_per_atom": 18.74, "magnetic_order": "none", "dimensions_of_bonding": 3, "is_polar": true, "nearest_neighbours_Å": {"Zn–Si": 2.45, "Zn–Zn": 2.53, "La–Si": 3.19}, "neighbours": {"La": "4 Si at 3.19 Å and 12 Zn (4 at 3.23, 4 at 3.37 and 4 at 3.41 Å)", "Zn1": "1 Si at 2.45 Å, 4 Zn at 2.53 Å and 4 La at 3.23 Å", "Zn2": "6 Zn (2 at 2.53 and 4 at 2.97 Å), 2 Si at 2.56 Å and 4 La (2 at 3.37 and 2 at 3.41 Å) [distorted cuboctahedron]", "Si": "5 Zn (1 at 2.45 and 4 at 2.56 Å) and 4 La at 3.19 Å"}, "lowest_mixture_of_other_formulas": [{"formula": "La3Zn2Si4", "space_group": "C2/m", "share_of_atoms": 0.45, "formation_energy_eV_per_atom": -0.773, "structure_is_from": "Alexandria"}, {"formula": "LaZn11", "space_group": "I4_1/amd", "share_of_atoms": 0.36, "formation_energy_eV_per_atom": -0.268, "structure_is_from": "the Materials Project"}, {"formula": "La2Zn17", "space_group": "R-3m", "share_of_atoms": 0.19, "formation_energy_eV_per_atom": -0.298, "structure_is_from": "the Materials Project"}], "energy_above_that_mixture_meV_per_atom": -4}, "structure": {"cell": {"a": 4.198, "c": 10.633}, "sites": [["La", "2a", 0, 0, 0], ["Zn", "2a", 0, 0, 0.3799], ["Zn", "4b", 0, 0.5, 0.2474], ["Si", "2a", 0, 0, 0.6103]], "relaxed_in": "r²SCAN", "before_relaxation": {"source": "a calculated one from the Alexandria database", "space_group": "I4mm", "cell": {"a": 4.22, "c": 10.71}, "sites": [["La", "2a", 0, 0, 0], ["Zn", "2a", 0, 0, 0.3784], ["Zn", "4b", 0, 0.5, 0.2449], ["Si", "2a", 0, 0, 0.6069]]}}, "notes_on_the_results": {"notes": ["The relaxed crystal is itself among the listed phases, one from Alexandria.", "No lower state came from starting with parallel or opposed spins."]}, "run_times": {"relaxation_and_ground_state": ["The learned potential PET-MAD, first guess at the structure, which DFT may not use (5 atoms): 12 s on 4 vCPUs (AMD EPYC).", "r²SCAN single point, 11 runs: from 3 s (5 atoms, 400 k-points, light settings) to 33 s (10 atoms, 288 k-points, spin-polarised, light settings) on 4 vCPUs, summing to 2.2 min.", "r²SCAN relaxation (5 atoms, 400 k-points, 5 steps): 12 s on 4 vCPUs (AMD EPYC).", "r²SCAN single point with band energies (5 atoms, 512 k-points, bands at 210 k-points): 16 s on 4 vCPUs (Intel Xeon 6975P-C).", "Together these used 12 vCPU-minutes."]}}